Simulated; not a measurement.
{"formula": "MgGaBr3", "space_group": "Pnma", "property": "relaxed structure and formation energy", "method": {"name": "r²SCAN+rVV10", "program": "dft", "known_error": "On crystals of molecules or chains in our tests, it missed measured formation enthalpies by 0.07 eV per atom and volumes by 3% on average. Its competing phases and elements may have used any of our builds. Put on one zero, their energies agreed within 0.13 meV per atom in nine of ten, but about one magnetic run in fifty ended in another state."}, "notes": ["A learned potential took the relaxation's first steps, and DFT finished it. No distortion of lower symmetry was looked for, except any that an order of spins or orbitals brings, so the crystal may be unstable against one.", "The hull is built from a list of measured and predicted phases of these elements, in the same method. Most of those were relaxed by a learned potential and then loosely by DFT, which in a few left the potential's cell as it was.", "A label such as Br1 counts that element's sites, in the structure's order.", "The formation energy is relative to hcp Mg, α-Ga and solid Br₂.", "Our list of phases has no other structure of this formula, so none was compared.", "The gap of a halide in r²SCAN+rVV10 is typically 25 to 35% too narrow, by our tests."], "structure": {"cell": {"a": 9.46, "b": 3.89, "c": 14.829}, "sites": [["Mg", "4c", 0.162, 0.25, 0.0528], ["Ga", "4c", 0.0071, 0.25, 0.6715], ["Br", "4c", 0.0197, 0.25, 0.8955], ["Br", "4c", 0.1707, 0.25, 0.4948], ["Br", "4c", 0.279, 0.25, 0.2126]], "relaxed_in": "r²SCAN+rVV10", "before_relaxation": {"source": "a calculated one from the Alexandria database", "space_group": "Pnma", "cell": {"a": 9.859, "b": 3.964, "c": 15.381}, "sites": [["Mg", "4c", 0.1565, 0.25, 0.052], ["Ga", "4c", 0.0268, 0.25, 0.6668], ["Br", "4c", 0.0192, 0.25, 0.8986], ["Br", "4c", 0.1788, 0.25, 0.4969], ["Br", "4c", 0.2698, 0.25, 0.2077]]}}, "values": {"formation_energy_eV_per_atom": -1.223, "energy_above_hull_meV_per_atom": 54, "cohesive_energy_eV_per_atom": 3.08, "band_gap_eV": 2.83, "gap_is_direct": false, "least_direct_gap_eV": 3.42, "density_g_per_cm3": 4.06, "volume_Å3_per_atom": 27.29, "magnetic_order": "none", "dimensions_of_bonding": 1, "is_polar": false, "nearest_neighbours_Å": {"Mg–Br": 2.61, "Ga–Br": 2.87}, "neighbours": {"Mg": "6 Br at 2.61 to 2.71 Å [MgBr₆ octahedron, angles 86 to 94°]", "Ga": "4 Br (2 at 2.87, 1 at 3.04 and 1 at 3.32 Å) [GaBr₄, all to one side, with angles of 76, 80, 85 and 147°; 2 more Br at 3.56 Å]", "Br1": "3 Mg (1 at 2.69 and 2 at 2.71 Å) and 1 Ga at 3.32 Å", "Br2": "2 Mg at 2.65 Å (94° apart) and 1 Ga at 3.04 Å", "Br3": "1 Mg at 2.61 Å and 2 Ga at 2.87 Å"}, "shortest_distances_of_other_pairs_Å": {"Mg–Mg": 3.89, "Ga–Ga": 3.89}, "lowest_mixture_of_other_formulas": [{"formula": "MgBr2", "space_group": "P-3m1", "share_of_atoms": 0.6, "formation_energy_eV_per_atom": -1.71, "structure_is_from": "the Materials Project"}, {"formula": "GaBr2", "space_group": "C2/m", "share_of_atoms": 0.3, "formation_energy_eV_per_atom": -0.838, "structure_is_from": "Alexandria"}, {"formula": "Ga", "share_of_atoms": 0.1}], "energy_above_that_mixture_meV_per_atom": 54}, "notes_on_the_results": {"notes": ["Through its 6 Br, Mg shares edges with 4 Mg and 2 Ga, and corners with 3 Ga. Through its 4 Br, Ga shares edges with 2 Mg, and corners with 3 Mg and 2 Ga (Ga–Br–Ga 85°).", "The strongest bonds, judged by their lengths, form chains, and the shortest contact between those is Ga–Br at 3.32 Å.", "No moments survive from a start with parallel spins.", "The band gap is indirect, from Γ to the zone-boundary point k = (0, 0.5, 0). The least direct gap lies at the zone-boundary point k = (0, 0.5, 0). Here k is in the reciprocal axes of the conventional cell."]}, "run_times": {"relaxation_and_ground_state": ["The learned potential PET-MAD, first guess at the structure, which DFT may not use (20 atoms): 18 s on 4 vCPUs (AMD EPYC).", "r²SCAN+rVV10 single point (20 atoms, 20 k-points, spin-polarised): 63 s on 4 vCPUs (Intel Xeon).", "r²SCAN+rVV10 relaxation, 2 runs (20 atoms): 16 s (72 k-points, 2 steps) and 28 s (20 k-points, 7 steps) on 16 vCPUs (Intel Xeon).", "r²SCAN+rVV10 single point with band energies, 2 runs (20 atoms, 20 k-points): 8 s (bands at 9 k-points) and 28 s (bands at 42 k-points) on 16 vCPUs (Intel Xeon).", "Together these used 27 vCPU-minutes."]}}